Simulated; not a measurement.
{"material": "amorphous Si₅₆La₃₆Ti₈ oxide", "nominal_atomic_percent": {"La": 12.77, "O": 64.54, "Si": 19.86, "Ti": 2.84}, "how_its_cells_were_made": "The learned potential PET-MAD-S 1.6 cooled 6 melts of about 100 atoms (starting temperature 3900 to 4300 K) at 85 to 95 K/ps, with its pressure corrected to DFT's, to 45% of their starting temperature, and then to 300 K in a few ps. VASP, in r²SCAN+rVV10 without spin, then relaxed each glass's atoms and volume at 0 K. Springs kept the hot anions from pairing. So fast a quench leaves more disorder than a real glass has, and the composition may really crystallise or unmix.", "cell": "Number 6 of 6. One cell's values scatter about the glass's.", "atoms_in_the_cell": {"La": 12, "O": 62, "Si": 19, "Ti": 3}, "structure": {"method": "A learned potential's quench, last relaxed in r²SCAN+rVV10 by our DFT code.", "cubic_cell_side_angstrom": 11.193, "positions_angstrom": {"La": [[0.49, 5.97, 2.59], [7.46, 5.13, 8.21], [6.36, 3.16, 1.28], [0.32, 8.45, 9.64], [3.97, 8.69, 4.64], [9.09, 2.37, 6.65], [9.29, 8.44, 4.85], [6.84, 5.61, 3.9], [9.6, 0.81, 10.8], [2.39, 2.9, 5.1], [5.07, 9.21, 8.91], [2.62, 10.46, 0.84]], "O": [[6.55, 7.27, 8.3], [8.38, 8.79, 7.21], [0.96, 4.0, 8.7], [3.29, 1.59, 3.56], [0.14, 1.73, 7.68], [0.01, 10.1, 5.1], [0.78, 5.04, 5.78], [8.75, 1.4, 4.34], [5.14, 10.98, 4.47], [11.17, 1.61, 5.2], [6.88, 5.13, 10.4], [10.52, 2.94, 3.11], [8.53, 1.83, 8.8], [11.16, 7.5, 0.8], [3.35, 9.12, 7.2], [0.01, 6.3, 9.4], [6.11, 3.04, 8.2], [10.25, 4.83, 1.42], [4.82, 6.81, 10.75], [9.61, 9.92, 9.35], [9.51, 11.09, 6.99], [9.52, 4.69, 6.87], [2.02, 6.31, 7.76], [6.21, 5.69, 1.6], [2.02, 7.41, 5.17], [6.15, 1.72, 3.36], [4.87, 0.64, 8.75], [3.35, 1.18, 11.01], [2.34, 4.77, 3.52], [8.91, 2.46, 1.02], [3.09, 6.16, 1.53], [8.05, 4.0, 2.79], [7.62, 6.82, 5.9], [9.13, 9.27, 1.04], [4.35, 8.93, 2.27], [10.9, 0.32, 2.92], [8.06, 7.64, 2.89], [5.77, 8.76, 6.32], [2.12, 0.27, 6.5], [6.75, 1.46, 10.75], [7.78, 10.13, 4.63], [7.2, 10.66, 8.57], [2.57, 2.07, 8.65], [2.68, 10.68, 9.14], [6.74, 1.43, 6.3], [0.74, 9.84, 7.69], [6.89, 4.03, 6.02], [4.4, 2.93, 6.05], [6.87, 9.79, 1.83], [4.69, 4.04, 2.68], [0.35, 1.82, 10.27], [7.22, 7.67, 0.24], [4.51, 6.39, 3.87], [2.55, 8.16, 10.84], [2.06, 10.13, 3.25], [10.91, 7.05, 6.52], [2.49, 5.59, 10.24], [0.25, 10.09, 0.47], [4.77, 0.22, 1.87], [10.94, 8.91, 2.93], [9.88, 5.95, 4.39], [4.94, 9.84, 11.09]], "Si": [[2.32, 10.26, 7.57], [10.39, 5.58, 5.88], [4.7, 0.91, 3.36], [6.3, 6.31, 0.15], [0.99, 2.39, 8.93], [6.99, 7.93, 6.88], [5.32, 9.91, 1.46], [8.67, 10.16, 8.08], [10.68, 8.92, 1.29], [1.35, 5.5, 9.08], [3.45, 0.97, 9.46], [1.33, 6.57, 6.31], [5.89, 2.86, 6.56], [10.27, 1.52, 3.83], [3.75, 5.32, 2.88], [3.24, 6.73, 11.18], [9.43, 3.61, 2.03], [7.79, 8.48, 1.55], [0.53, 10.23, 3.59]], "Ti": [[6.69, 1.34, 9.04], [0.2, 0.16, 6.58], [6.98, 0.46, 4.66]]}}, "density": {"method": "The volume that VASP's r²SCAN+rVV10 gave after the learned potential's quench.", "known_error": "It was 4% from the measured density (root mean square) in 45 oxide glasses and dense films.", "g_per_cm3": 3.95}, "thermal_conductivity": {"method": "Calculated by the harmonic theory of Allen and Feldman, in r²SCAN+rVV10 without spin, by our plane-wave PAW DFT code. That relaxed the cell's atoms again at its volume, to 0.003 eV/Å, and found its force constants by perturbation theory, at 500 eV and Γ. They were interpolated to 4×4×4 wavevectors, with the long-ranged forces of the Born charges. A mode's diffusivity sums its couplings to the others by the heat flux, and we gave that sum's delta function a Gaussian's standard deviation of 1.3 meV, which is four spacings of the lower half of the modes. The modes have Bose–Einstein statistics, and the structure is frozen at every temperature. Anharmonicity, the long free paths of sound waves, any electrons' heat and a film's interfaces are left out.", "known_error": "It usually reads low, and it failed its check on films. For about 55 bulk oxide glasses at room temperature, it gave a median 0.8 of the measured value, and 0.65 to 1.1 for eight in ten. About a quarter of those were measured as diffusivities, which we multiplied by our own heat capacities. For 19 oxide and nitride films the median was 0.8 too, but that range was 0.5 to 1.6, and it predicted the changes between one laboratory's films no better than assuming none. In–Zn and In–Ga–Zn oxides read 0.45 to 0.75, and no oxide of Hf or Zr could be checked. Other temperatures are nearly unchecked, and the cold values can be much lower still, as Si₃N₄'s was at 100 K.", "at_300_k_w_per_m_k": 0.592, "along_x_y_and_z_at_300_k_w_per_m_k": [0.689, 0.554, 0.532], "by_temperature_w_per_m_k": {"100 K": 0.341, "150 K": 0.44, "200 K": 0.507, "250 K": 0.555, "300 K": 0.592, "400 K": 0.643, "500 K": 0.675, "600 K": 0.695}}, "dielectric_response": {"method": "Perturbation theory in r²SCAN+rVV10 by our DFT code, on a shifted 2×2×2 mesh, with the ions' part from the harmonic modes at Γ. One soft mode can dominate that part in a cell.", "known_error": "These weren't themselves checked against measurements. In 356 oxide cells both constants were a median 2% above those of a method in VASP, whose static constant erred by about 25% against measured oxides. That one was 1.6 to 1.8 times too high for five of nine films with much La or Zr, and only 0.4 to 0.6 of the four highest measured constants, those of Nb₂O₅, SrTa₂O₆, LaLuO₃ and a bismuth borate.", "electronic_dielectric_constant": 3.07, "static_dielectric_constant": 11.0, "mean_born_charges_e": {"La": 4.03, "O": -1.97, "Si": 3.21, "Ti": 4.28}}, "run_times": ["r²SCAN+rVV10 relaxation, perturbation theory with a field and Allen–Feldman sums in our DFT code (96 atoms): 490 s on 16 vCPUs (AMD EPYC)."]}